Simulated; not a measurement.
{"material": "Ag(001) on Si-ended V₃Si(111) (A15 structure)", "family": "metal films on silicides and a germanide", "design": {"metal": "Ag(001)", "substrate": "V3Si(111):Si"}, "interface": "Ag(001) on Si-ended V₃Si(111) (A15 structure)", "metal_structure": "fcc", "model": "A clean film on a clean face, at 0 K. It is strained to a common cell with at least six of its atoms to a layer, and never to a smaller one or a multiple of that, even where the two lattices match, so it usually meets the face at many different sites. The work of adhesion is the work to part them, or twice the metal's surface energy if that is less. The contact angle follows from it by the Young–Dupré equation.", "method": "r²SCAN+rVV10 with PAW at 450 eV, in the DFT code. The learned potential PET-MAD searched for the face's reconstruction and the film's placing, and DFT relaxed the lowest that it found, with the ceramic's lower half held and the film's outer layers rigid. There is no dipole correction. Each material's crystal and surface energy, and an insulator's band edges, were calculated once beforehand, and aren't among this design's timed runs.", "check_against_measurements": {"summary": "No measurement of wetting was found for these crystals, so the values are unchecked. On insulating oxides and halides, the same method's changes were 0.73 J/m² off, against 0.84 for predicting none.", "properties": {}}, "warnings": ["This face's ending names its highest atoms, or an ionic crystal's highest cation, which needn't make up its whole outer plane."], "work_of_adhesion_J_per_m2": 2.48, "work_to_part_J_per_m2": 2.48, "work_to_part_before_sides_relax_J_per_m2": 2.73, "work_to_part_by_PET_MAD_J_per_m2": 2.06, "given_back_as_sides_relax_J_per_m2": {"film": 0.19, "ceramic": 0.06}, "contact_angle_degrees": 23, "metal_surface_energy_J_per_m2": 1.29, "ceramic_surface_energy_mean_of_both_faces_J_per_m2": 2.97, "first_layer_above_highest_ceramic_atom_angstrom": 1.6, "first_layer_to_nearest_ceramic_atom": {"Ag–V": {"least_angstrom": 2.6, "mean_angstrom": 2.77, "film_atoms": 14, "film_atoms_near_the_least": 14, "near_means_within_angstrom": 0.35}, "Ag–Si": {"least_angstrom": 2.42, "mean_angstrom": 2.82, "film_atoms": 14, "film_atoms_near_the_least": 8, "near_means_within_angstrom": 0.35}}, "in_the_top_angstrom_of_a_cell_of_the_bare_face": "1 Si and 3 V", "area_angstrom2": 113.2, "film_principal_strains": [0.029, -0.0534], "angle_as_laid_between_film_shortest_in_plane_bond_and_face_shortest_repeat_degrees": 0.0, "k_mesh": [4, 2, 1], "crystals": ["V₃Si is indexed in Pm-3n, with a = 4.668 Å, as DFT relaxed it. It started from the Crystallography Open Database's entry 2300555, which PET-MAD relaxed first."], "structure_relaxed_by_PET_MAD": {"cell_angstrom": [[6.602, 0.0, 0.0], [-3.301, 17.153, 0.0], [0.0, 0.0, 28.864]], "elements": ["V", "V", "V", "V", "V", "V", "V", "V", "V", "Si", "Si", "Si", "V", "V", "V", "V", "V", "V", "V", "V", "V", "Si", "Si", "Si", "V", "V", "V", "V", "V", "V", "V", "V", "V", "Si", "Si", "Si", "V", "V", "V", "V", "V", "V", "V", "V", "V", "Si", "Si", "Si", "V", "V", "V", "V", "V", "V", "V", "V", "V", "Si", "Si", "Si", "V", "V", "V", "V", "V", "V", "V", "V", "V", "Si", "Si", "Si", "V", "V", "V", "V", "V", "V", "V", "V", "V", "Si", "Si", "Si", "V", "V", "V", "V", "V", "V", "V", "V", "V", "Si", "Si", "Si", "Ag", "Ag", "Ag", "Ag", "Ag", "Ag", "Ag", "Ag", "Ag", "Ag", "Ag", "Ag", "Ag", "Ag", "Ag", "Ag", "Ag", "Ag", "Ag", "Ag", "Ag", "Ag", "Ag", "Ag", "Ag", "Ag", "Ag", "Ag", "Ag", "Ag", "Ag", "Ag", "Ag", "Ag", "Ag", "Ag", "Ag", "Ag", "Ag", "Ag", "Ag", "Ag", "Ag", "Ag", "Ag", "Ag", "Ag", "Ag", "Ag", "Ag", "Ag", "Ag", "Ag", "Ag", "Ag", "Ag"], "positions_angstrom": [[-2.715, 14.728, 5.5], [3.887, 3.292, 5.5], [0.586, 9.01, 5.5], [1.809, 13.157, 5.5], [1.809, 1.722, 5.5], [5.11, 7.439, 5.5], [4.211, 12.144, 5.5], [4.211, 0.709, 5.5], [0.91, 6.427, 5.5], [0.001, 11.436, 6.13], [0.001, 0.001, 6.13], [3.302, 5.719, 6.13], [-0.932, 13.856, 6.718], [5.67, 2.421, 6.718], [2.369, 8.139, 6.718], [1.672, 15.136, 6.717], [1.672, 3.701, 6.717], [-1.63, 9.419, 6.717], [-0.738, 16.75, 6.718], [-0.738, 5.315, 6.718], [2.562, 11.033, 6.718], [3.301, 13.342, 7.518], [3.301, 1.906, 7.518], [0.0, 7.624, 7.518], [0.837, 12.899, 8.037], [0.837, 1.464, 8.037], [4.138, 7.182, 8.037], [-1.686, 11.428, 8.036], [1.616, 17.146, 8.036], [1.616, 5.711, 8.036], [-2.452, 15.698, 8.037], [4.15, 4.262, 8.037], [0.849, 9.98, 8.037], [0.0, 15.247, 8.747], [0.0, 3.812, 8.747], [3.301, 9.53, 8.747], [2.456, 11.882, 9.412], [2.456, 0.447, 9.412], [-0.845, 6.164, 9.412], [-1.615, 13.339, 9.413], [4.987, 1.904, 9.413], [1.686, 7.621, 9.413], [2.46, 14.802, 9.413], [2.46, 3.367, 9.413], [-0.841, 9.084, 9.413], [-0.0, 11.435, 10.086], [0.0, 0.0, 10.086], [3.301, 5.718, 10.086], [0.819, 16.695, 10.749], [0.831, 5.251, 10.748], [4.127, 10.971, 10.769], [-1.671, 15.238, 10.756], [4.943, 3.806, 10.752], [1.658, 9.532, 10.766], [0.829, 13.812, 10.762], [0.835, 2.383, 10.754], [4.149, 8.102, 10.757], [3.29, 13.343, 11.464], [3.29, 1.915, 11.447], [0.016, 7.631, 11.445], [2.454, 15.708, 12.102], [2.478, 4.258, 12.097], [-0.807, 9.98, 12.124], [1.682, 11.434, 12.126], [1.657, 0.025, 12.097], [4.988, 5.722, 12.087], [-0.859, 12.878, 12.12], [5.758, 1.475, 12.081], [2.492, 7.189, 12.088], [-0.034, 15.246, 12.759], [0.004, 3.801, 12.774], [3.333, 9.531, 12.801], [-2.442, 14.763, 13.524], [4.193, 3.307, 13.526], [0.941, 9.008, 13.512], [1.603, 13.439, 13.489], [1.647, 1.994, 13.544], [4.983, 7.681, 13.513], [4.064, 11.865, 13.513], [4.066, 0.431, 13.412], [0.82, 6.104, 13.383], [0.011, 11.442, 14.01], [3.276, 17.209, 13.974], [3.306, 5.726, 13.962], [-0.685, 13.78, 14.781], [5.953, 2.418, 14.806], [2.743, 8.047, 14.798], [1.546, 15.514, 14.716], [1.619, 4.03, 14.787], [-1.581, 9.632, 14.759], [-0.998, 16.616, 14.7], [-0.972, 5.147, 14.713], [2.359, 10.795, 14.803], [3.217, 13.368, 15.347], [3.403, 1.755, 15.347], [0.158, 7.426, 15.256], [7.686, 8.747, 17.07], [4.933, 7.076, 16.89], [8.886, 6.078, 16.835], [6.317, 11.151, 16.759], [3.746, 9.638, 17.12], [4.862, 13.407, 17.307], [8.944, 12.005, 17.301], [6.21, 16.78, 17.234], [3.601, 15.802, 16.626], [7.559, 14.386, 17.1], [4.665, 19.141, 16.831], [2.017, 18.124, 17.064], [3.298, 21.649, 17.111], [7.223, 20.903, 16.776], [9.709, 7.712, 19.131], [7.104, 6.559, 19.12], [4.549, 5.288, 19.125], [8.322, 10.2, 19.302], [5.71, 8.994, 19.118], [6.903, 12.637, 19.224], [4.351, 11.424, 19.253], [8.144, 16.345, 19.227], [5.528, 15.121, 19.321], [2.902, 13.937, 19.265], [6.657, 18.838, 19.165], [4.086, 17.521, 19.114], [5.276, 21.258, 19.092], [2.672, 19.952, 19.197], [7.739, 8.373, 21.326], [5.146, 7.148, 21.326], [9.154, 5.922, 21.326], [6.325, 10.823, 21.326], [3.731, 9.598, 21.326], [4.91, 13.274, 21.326], [8.918, 12.048, 21.326], [6.089, 16.949, 21.326], [3.495, 15.724, 21.326], [7.504, 14.499, 21.326], [4.674, 19.4, 21.326], [2.08, 18.174, 21.326], [3.259, 21.85, 21.326], [7.268, 20.625, 21.326], [9.744, 7.76, 23.364], [7.15, 6.535, 23.364], [4.556, 5.31, 23.364], [8.329, 10.211, 23.364], [5.735, 8.986, 23.364], [6.914, 12.661, 23.364], [4.32, 11.436, 23.364], [8.093, 16.337, 23.364], [5.499, 15.112, 23.364], [2.906, 13.886, 23.364], [6.678, 18.787, 23.364], [4.085, 17.562, 23.364], [5.264, 21.238, 23.364], [2.67, 20.012, 23.364]]}, "structure_relaxed_by_DFT": {"cell_angstrom": [[6.602, 0.0, 0.0], [-3.301, 17.153, 0.0], [0.0, 0.0, 28.864]], "elements": ["V", "V", "V", "V", "V", "V", "V", "V", "V", "Si", "Si", "Si", "V", "V", "V", "V", "V", "V", "V", "V", "V", "Si", "Si", "Si", "V", "V", "V", "V", "V", "V", "V", "V", "V", "Si", "Si", "Si", "V", "V", "V", "V", "V", "V", "V", "V", "V", "Si", "Si", "Si", "V", "V", "V", "V", "V", "V", "V", "V", "V", "Si", "Si", "Si", "V", "V", "V", "V", "V", "V", "V", "V", "V", "Si", "Si", "Si", "V", "V", "V", "V", "V", "V", "V", "V", "V", "Si", "Si", "Si", "V", "V", "V", "V", "V", "V", "V", "V", "V", "Si", "Si", "Si", "Ag", "Ag", "Ag", "Ag", "Ag", "Ag", "Ag", "Ag", "Ag", "Ag", "Ag", "Ag", "Ag", "Ag", "Ag", "Ag", "Ag", "Ag", "Ag", "Ag", "Ag", "Ag", "Ag", "Ag", "Ag", "Ag", "Ag", "Ag", "Ag", "Ag", "Ag", "Ag", "Ag", "Ag", "Ag", "Ag", "Ag", "Ag", "Ag", "Ag", "Ag", "Ag", "Ag", "Ag", "Ag", "Ag", "Ag", "Ag", "Ag", "Ag", "Ag", "Ag", "Ag", "Ag", "Ag", "Ag"], "positions_angstrom": [[-2.715, 14.728, 5.5], [3.887, 3.292, 5.5], [0.586, 9.01, 5.5], [1.809, 13.157, 5.5], [1.809, 1.722, 5.5], [5.11, 7.439, 5.5], [4.211, 12.144, 5.5], [4.211, 0.709, 5.5], [0.91, 6.427, 5.5], [0.001, 11.436, 6.13], [0.001, 0.001, 6.13], [3.302, 5.719, 6.13], [-0.932, 13.856, 6.718], [5.67, 2.421, 6.718], [2.369, 8.139, 6.718], [1.672, 15.136, 6.717], [1.672, 3.701, 6.717], [-1.63, 9.419, 6.717], [-0.738, 16.75, 6.718], [-0.738, 5.315, 6.718], [2.562, 11.033, 6.718], [3.301, 13.342, 7.518], [3.301, 1.906, 7.518], [0.0, 7.624, 7.518], [0.837, 12.899, 8.037], [0.837, 1.464, 8.037], [4.138, 7.182, 8.037], [-1.686, 11.428, 8.036], [1.616, 17.146, 8.036], [1.616, 5.711, 8.036], [-2.452, 15.698, 8.037], [4.15, 4.262, 8.037], [0.849, 9.98, 8.037], [0.0, 15.247, 8.747], [0.0, 3.812, 8.747], [3.301, 9.53, 8.747], [2.456, 11.882, 9.412], [2.456, 0.447, 9.412], [-0.845, 6.164, 9.412], [-1.615, 13.339, 9.413], [4.987, 1.904, 9.413], [1.686, 7.621, 9.413], [2.46, 14.802, 9.413], [2.46, 3.367, 9.413], [-0.841, 9.084, 9.413], [0.0, 11.435, 10.086], [0.0, 0.0, 10.086], [3.301, 5.718, 10.086], [0.84, 16.711, 10.754], [0.845, 5.266, 10.761], [4.141, 10.989, 10.773], [-1.694, 15.244, 10.756], [4.921, 3.815, 10.756], [1.626, 9.538, 10.768], [0.832, 13.788, 10.767], [0.841, 2.36, 10.76], [4.15, 8.077, 10.759], [3.291, 13.345, 11.431], [3.295, 1.914, 11.415], [0.015, 7.629, 11.419], [2.447, 15.698, 12.081], [2.466, 4.248, 12.078], [-0.828, 9.97, 12.097], [1.692, 11.431, 12.102], [1.677, 0.023, 12.075], [5.004, 5.721, 12.081], [-0.863, 12.886, 12.095], [5.753, 1.488, 12.063], [2.479, 7.194, 12.078], [-0.033, 15.245, 12.692], [0.005, 3.797, 12.721], [3.319, 9.534, 12.73], [-2.435, 14.791, 13.494], [4.196, 3.317, 13.508], [0.933, 9.028, 13.5], [1.578, 13.433, 13.449], [1.634, 1.986, 13.509], [4.953, 7.673, 13.47], [4.07, 11.854, 13.5], [4.077, 0.412, 13.397], [0.827, 6.092, 13.392], [-0.002, 11.437, 13.965], [3.277, 17.218, 13.93], [3.295, 5.719, 13.932], [-0.654, 13.794, 14.73], [5.95, 2.426, 14.781], [2.748, 8.072, 14.753], [1.556, 15.535, 14.668], [1.618, 3.974, 14.738], [-1.645, 9.625, 14.702], [-1.009, 16.568, 14.648], [-0.979, 5.115, 14.678], [2.362, 10.78, 14.758], [3.187, 13.406, 15.306], [3.401, 1.744, 15.322], [0.112, 7.44, 15.231], [7.683, 8.814, 16.966], [4.832, 6.974, 16.789], [8.725, 6.124, 16.665], [6.284, 11.156, 16.647], [3.748, 9.586, 17.077], [4.855, 13.397, 17.214], [8.925, 11.969, 17.215], [6.222, 16.781, 17.161], [3.556, 15.823, 16.622], [7.546, 14.384, 17.033], [4.666, 19.14, 16.78], [2.018, 18.18, 17.024], [3.257, 21.553, 17.066], [7.142, 20.991, 16.665], [9.68, 7.667, 19.037], [7.076, 6.538, 19.006], [4.55, 5.263, 19.047], [8.314, 10.182, 19.211], [5.698, 8.959, 19.022], [6.888, 12.612, 19.126], [4.345, 11.403, 19.149], [8.15, 16.332, 19.13], [5.523, 15.103, 19.208], [2.892, 13.918, 19.154], [6.645, 18.832, 19.074], [4.091, 17.506, 19.021], [5.281, 21.259, 18.992], [2.674, 19.933, 19.155], [7.736, 8.352, 21.188], [5.142, 7.127, 21.188], [9.151, 5.902, 21.188], [6.321, 10.803, 21.188], [3.728, 9.578, 21.188], [4.906, 13.253, 21.188], [8.915, 12.028, 21.188], [6.085, 16.929, 21.188], [3.492, 15.704, 21.188], [7.5, 14.478, 21.188], [4.671, 19.379, 21.188], [2.077, 18.154, 21.188], [3.256, 21.83, 21.188], [7.264, 20.604, 21.188], [9.74, 7.74, 23.226], [7.146, 6.514, 23.226], [4.553, 5.289, 23.226], [8.325, 10.19, 23.226], [5.732, 8.965, 23.226], [6.911, 12.64, 23.226], [4.317, 11.415, 23.226], [8.09, 16.316, 23.226], [5.496, 15.091, 23.226], [2.902, 13.866, 23.226], [6.675, 18.766, 23.226], [4.081, 17.541, 23.226], [5.26, 21.217, 23.226], [2.666, 19.992, 23.226]]}, "run_times": ["search of a film's placings with PET-MAD (152 atoms): 117 s on 16 vCPUs (Intel Xeon).", "r²SCAN+rVV10 relaxation of a slab, 5 runs (56 to 152 atoms): 95 to 1,012 s each on 16 vCPUs (AMD EPYC, Intel Xeon)."]}